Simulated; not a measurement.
{"formula": "Lu3Al2", "space_group": "P4_2/mnm", "property": "relaxed structure and formation energy", "method": {"name": "r²SCAN", "program": "dft", "known_error": "On alloys and other crystals with few anions or none in our tests, it missed measured formation enthalpies by 0.05 eV per atom and volumes by 1.5% on average. Its competing phases and elements may have used any of our builds. Put on one zero, their energies agreed within 0.13 meV per atom in nine of ten, but about one magnetic run in fifty ended in another state."}, "notes": ["A learned potential took the relaxation's first steps, and DFT finished it. No distortion of lower symmetry was looked for, except any that an order of spins or orbitals brings, so the crystal may be unstable against one.", "The hull is built from a list of measured and predicted phases of these elements, in the same method. Most of those were relaxed by a learned potential and then loosely by DFT, which in a few left the potential's cell as it was.", "The states at the Fermi level are averaged over about 0.1 eV.", "A label such as Lu1 counts that element's sites, in the structure's order.", "The formation energy is relative to hcp Lu (ferromagnetic in r²SCAN, unlike the real metal; the moments lower that metal by about 25 meV per Lu atom) and fcc Al."], "caution": "Some of these results are doubtful; see the notes after them.", "values": {"formation_energy_eV_per_atom": -0.364, "energy_above_hull_meV_per_atom": 8, "cohesive_energy_eV_per_atom": 4.4, "band_gap_eV": 0.0, "states_at_fermi_level_per_eV_per_atom": 0.59, "unenhanced_sommerfeld_coefficient_mJ_per_K2_per_mol_of_atoms": 1.38, "density_g_per_cm3": 8.12, "volume_Å3_per_atom": 23.67, "magnetic_order": "antiferromagnetic", "kind_of_order_is_decided_in_this_method": true, "net_moment_μB_per_formula_unit": 0.0, "dimensions_of_bonding": 3, "is_polar": false, "nearest_neighbours_Å": {"Al–Al": 2.71, "Lu–Al": 2.98}, "neighbours": {"Lu1": "4 Al at 3.21 Å and 10 Lu (4 at 3.42, 4 at 3.56 and 2 at 3.70 Å)", "Lu2": "6 Al (2 at 2.98 and 4 at 3.12 Å) and 5 Lu (1 at 3.43 and 4 at 3.56 Å)", "Lu3": "6 Al (2 at 3.00 and 4 at 3.04 Å) and 4 Lu at 3.42 Å", "Al": "2 Al at 2.71 and 2.96 Å and 8 Lu at 2.98 to 3.21 Å"}, "lowest_mixture_of_other_formulas": [{"formula": "Lu2Al", "space_group": "Pnma", "share_of_atoms": 0.6, "formation_energy_eV_per_atom": -0.323, "structure_is_by_analogy": true}, {"formula": "LuAl", "space_group": "Pbcm", "share_of_atoms": 0.4, "formation_energy_eV_per_atom": -0.445, "structure_is_from": "the Materials Project"}], "energy_above_that_mixture_meV_per_atom": 8}, "structure": {"cell": {"a": 7.994, "c": 7.406}, "sites": [["Lu", "4d", 0, 0.5, 0.25], ["Lu", "4f", 0.1517, 0.1517, 0], ["Lu", "4g", 0.2984, 0.7016, 0], ["Al", "8j", 0.3804, 0.3804, 0.1998]], "relaxed_in": "r²SCAN", "before_relaxation": {"source": "a calculated one from the Materials Project", "space_group": "P4_2/mnm", "cell": {"a": 7.997, "c": 7.433}, "sites": [["Lu", "4d", 0, 0.5, 0.25], ["Lu", "4f", 0.1517, 0.1517, 0], ["Lu", "4g", 0.2979, 0.7021, 0], ["Al", "8j", 0.3808, 0.3808, 0.199]]}}, "notes_on_the_results": {"notes": ["Learned potentials relaxed some other structures of this formula and put them higher, and DFT didn't calculate them, so one may still be lower. The nearest is in space group I4/mcm, and is estimated to lie about 30 meV per atom higher.", "The relaxed crystal is itself among the listed phases, one from the Materials Project, and the Materials Project or the COD lists a sample in its space group.", "Only some starts reach its moments, and DFT often gives such a metal moments that the real one lacks, so this one's may not be real."]}, "run_times": {"relaxation_and_ground_state": ["r²SCAN single point, 2 runs (20 atoms): 27 s (5×5×5 k-mesh, light settings) and 52 s (24 k-points, spin-polarised) on 4 vCPUs (AMD EPYC).", "r²SCAN single point, 10 runs (20 atoms): from 15 s (200 k-points) to 2.9 min (200 k-points, spin-polarised) on 16 vCPUs (AMD EPYC), summing to 10 min.", "r²SCAN relaxation (20 atoms, 5×5×5 k-mesh, 5 steps): 20 s on 16 vCPUs (AMD EPYC).", "r²SCAN single point with band energies (20 atoms, 200 k-points, bands at 91 k-points, spin-polarised): 3.4 min on 16 vCPUs (AMD EPYC).", "Together these used 3.8 vCPU-hours."]}}